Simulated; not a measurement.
{"formula": "Al2SiO4(OH)2", "space_group": "Pnma", "property": "cell", "units": {"volume": "Å³ per atom", "a": "Å", "b": "Å", "c": "Å"}, "notes": ["A calculated cell leaves out zero-point and thermal expansion, unless its method names them.", "The starting structure is a calculated one from the Open Quantum Materials Database, with 44 atoms in the primitive cell.", "The real crystal has each H in one of two places at random. This is an ordered model of it.", "A method without structure_from relaxed the crystal itself. Its time sums all of its runs on this crystal, with any search of magnetic orders. A method with structure_from starts from that ground state, whose runs its time leaves out, and so does one with relaxed_again_from, which then relaxes the crystal by its own method. Runs on elements and free atoms, which many crystals share, are mostly left out too. Machines differ, so like runs' times can differ severalfold. K-points are counted before symmetry."], "calculated": {"the local density approximation": [{"method": "LDA", "program": "our DFT code", "values": {"volume": 7.89, "a": 8.902, "b": 8.454, "c": 4.61}, "vCPU_hours": 0.24, "longest_run": "Our DFT code, LDA single point with band energies (44 atoms, 45 k-points, bands at 6 k-points): 16 s on 4 vCPUs (AMD EPYC)"}], "GGAs": [{"method": "AM05", "program": "VASP 6.6.1", "values": {"volume": 8.19, "a": 8.989, "b": 8.569, "c": 4.678}}, {"method": "BLYP", "program": "our DFT code", "values": {"volume": 8.57, "a": 9.099, "b": 8.721, "c": 4.753}, "vCPU_hours": 0.19, "longest_run": "Our DFT code, BLYP single point (44 atoms, 24 k-points, spin-polarised): 12 s on 4 vCPUs (AMD EPYC)"}, {"method": "PBE", "program": "our DFT code", "values": {"volume": 8.39, "a": 9.047, "b": 8.646, "c": 4.718}, "vCPU_hours": 0.22, "longest_run": "Our DFT code, PBE relaxation (44 atoms, 24 k-points, 7 steps): 22 s on 16 vCPUs (Intel Xeon)"}, {"method": "PBEsol", "program": "our DFT code", "values": {"volume": 8.14, "a": 8.98, "b": 8.549, "c": 4.664}, "vCPU_hours": 0.2, "longest_run": "Our DFT code, PBEsol relaxation (44 atoms, 24 k-points, 7 steps): 13 s on 16 vCPUs (Intel Xeon)"}, {"method": "revPBE", "program": "our DFT code", "values": {"volume": 8.57, "a": 9.097, "b": 8.713, "c": 4.757}, "vCPU_hours": 0.16, "longest_run": "Our DFT code, revPBE single point (44 atoms, 24 k-points, spin-polarised): 10 s on 4 vCPUs (AMD EPYC)"}, {"method": "RPBE", "program": "our DFT code", "values": {"volume": 8.63, "a": 9.114, "b": 8.737, "c": 4.77}, "vCPU_hours": 0.22, "longest_run": "Our DFT code, RPBE relaxation (44 atoms, 24 k-points, 7 steps): 12 s on 16 vCPUs (AMD EPYC)"}, {"method": "PBEsol, at 300 K with vibrations, on the crystal relaxed again in that", "program": "Our DFT code; the learned potential PET-OMAD; the learned potential PET-MAD; the learned potential PET-OMat", "relaxed_again_from": "r²SCAN", "calculation": "quasi-harmonic phonons", "values": {"volume": 8.25}, "details": {"volume": "and 8.14 without them"}, "vCPU_hours": 24, "longest_run": "Our DFT code, PBEsol single point (176 atoms, 8 k-points): 69 s on 16 vCPUs (Intel Xeon)", "notes_on_the_results": {"notes": ["In DFT the crystal is stable at the wavevectors that were calculated, at the volume that it has at rest. But in the learned potentials PET-OMAD, PET-MAD and PET-OMat, which relax the structure in place of DFT, the crystal has imaginary modes of 116i, 114i and 88i cm⁻¹ at rest or under a slight strain."]}}], "GGAs with dispersion forces": [{"method": "BEEF-vdW", "program": "VASP 6.6.1", "values": {"volume": 8.41, "a": 9.053, "b": 8.65, "c": 4.724}}, {"method": "optB86b-vdW", "program": "VASP 6.6.1", "values": {"volume": 8.22, "a": 9.011, "b": 8.569, "c": 4.685}}, {"method": "optB88-vdW", "program": "VASP 6.6.1", "values": {"volume": 8.27, "a": 9.023, "b": 8.588, "c": 4.693}}, {"method": "PBE+D3", "program": "our DFT code", "values": {"volume": 8.2, "a": 9.001, "b": 8.565, "c": 4.678}, "vCPU_hours": 0.16, "longest_run": "Our DFT code, PBE+D3 single point (44 atoms, 108 k-points): 14 s on 16 vCPUs (AMD EPYC)"}, {"method": "rev-vdW-DF2", "program": "VASP 6.6.1", "values": {"volume": 8.23, "a": 9.015, "b": 8.575, "c": 4.687}}, {"method": "revPBE+D3", "program": "our DFT code", "values": {"volume": 8.17, "a": 9, "b": 8.547, "c": 4.672}, "vCPU_hours": 0.16, "longest_run": "Our DFT code, revPBE+D3 single point (44 atoms, 24 k-points, spin-polarised): 10 s on 4 vCPUs (AMD EPYC)"}, {"method": "rVV10", "program": "VASP 6.6.1", "values": {"volume": 8.39, "a": 9.067, "b": 8.639, "c": 4.714}}, {"method": "vdW-DF-cx", "program": "VASP 6.6.1", "values": {"volume": 8.18, "a": 9, "b": 8.555, "c": 4.677}}, {"method": "vdW-DF2", "program": "VASP 6.6.1", "values": {"volume": 8.63, "a": 9.134, "b": 8.729, "c": 4.761}}, {"method": "vdW-DF3-opt2", "program": "VASP 6.6.1", "values": {"volume": 8.2, "a": 9.004, "b": 8.56, "c": 4.678}}], "meta-GGAs": [{"method": "LAK", "program": "VASP 6.6.1", "values": {"volume": 8.18, "a": 8.973, "b": 8.558, "c": 4.686}}, {"method": "MS2", "program": "VASP 6.6.1", "values": {"volume": 8.09, "a": 8.946, "b": 8.528, "c": 4.667}}, {"method": "revTPSS", "program": "VASP 6.6.1", "values": {"volume": 8.2, "a": 8.989, "b": 8.561, "c": 4.688}}, {"method": "r²SCAN", "program": "our DFT code", "values": {"volume": 8.11, "a": 8.957, "b": 8.529, "c": 4.669}, "vCPU_hours": 0.18, "longest_run": "Our DFT code, r²SCAN single point (44 atoms, 24 k-points, spin-polarised): 16 s on 4 vCPUs (Intel Xeon)"}, {"method": "r²SCAN", "program": "VASP 6.6.1", "values": {"volume": 8.09, "a": 8.952, "b": 8.521, "c": 4.668}}, {"method": "r²SCAN+D3", "program": "our DFT code", "values": {"volume": 8.03, "a": 8.936, "b": 8.495, "c": 4.653}, "vCPU_hours": 0.18, "longest_run": "Our DFT code, r²SCAN+D3 single point (44 atoms, 24 k-points, spin-polarised): 14 s on 4 vCPUs (AMD EPYC)"}, {"method": "r²SCAN+D4", "program": "our DFT code", "values": {"volume": 8.04, "a": 8.939, "b": 8.501, "c": 4.656}, "vCPU_hours": 0.22, "longest_run": "Our DFT code, r²SCAN+D4 single point (44 atoms, 24 k-points, spin-polarised): 13 s on 4 vCPUs (AMD EPYC)"}, {"method": "r²SCAN+rVV10", "program": "our DFT code", "values": {"volume": 8.05, "a": 8.943, "b": 8.502, "c": 4.656}, "vCPU_hours": 0.27, "longest_run": "Our DFT code, r²SCAN+rVV10 single point (44 atoms, 24 k-points, spin-polarised): 21 s on 16 vCPUs (Intel Xeon)"}, {"method": "SCAN", "program": "VASP 6.6.1", "values": {"volume": 8.05, "a": 8.939, "b": 8.508, "c": 4.658}}, {"method": "r²SCAN, at 300 K with vibrations", "program": "Our DFT code; the learned potential PET-OMAD; the learned potential PET-MAD; the learned potential PET-OMat", "structure_from": "r²SCAN", "calculation": "quasi-harmonic phonons", "values": {"volume": 8.21}, "details": {"volume": "and 8.11 without them"}, "vCPU_hours": 36, "longest_run": "Our DFT code, r²SCAN single point (176 atoms, 8 k-points): 87 s on 16 vCPUs (Intel Xeon)", "notes_on_the_results": {"notes": ["In DFT the crystal is stable at the wavevectors that were calculated, at the volume that it has at rest. But in the learned potentials PET-OMAD, PET-MAD and PET-OMat, which relax the structure in place of DFT, the crystal has imaginary modes of 117i, 113i and 94i cm⁻¹ at rest or under a slight strain."]}}], "hybrid functionals": [{"method": "B3LYP", "program": "our DFT code", "values": {"volume": 8.29, "a": 9.002, "b": 8.613, "c": 4.703}, "vCPU_hours": 0.52, "longest_run": "Our DFT code, B3LYP relaxation (44 atoms, 8 k-points, 6 steps): 30 s on 16 vCPUs (AMD EPYC)"}, {"method": "HSE06", "program": "our DFT code", "values": {"volume": 8.11, "a": 8.951, "b": 8.538, "c": 4.672}, "vCPU_hours": 0.51, "longest_run": "Our DFT code, HSE06 relaxation (44 atoms, 8 k-points, 6 steps): 28 s on 16 vCPUs (AMD EPYC)"}, {"method": "HSE06+D3", "program": "our DFT code", "values": {"volume": 7.94, "a": 8.905, "b": 8.462, "c": 4.634}, "vCPU_hours": 0.59, "longest_run": "Our DFT code, HSE06+D3 relaxation (44 atoms, 8 k-points, 7 steps): 33 s on 16 vCPUs (AMD EPYC)"}, {"method": "HSEsol", "program": "our DFT code", "values": {"volume": 7.95, "a": 8.904, "b": 8.474, "c": 4.634}, "vCPU_hours": 1.5, "longest_run": "Our DFT code, HSEsol relaxation (44 atoms, 8 k-points, 5 steps): 2.9 min on 16 vCPUs (Intel Xeon)"}, {"method": "PBE0", "program": "our DFT code", "values": {"volume": 8.11, "a": 8.951, "b": 8.534, "c": 4.669}, "vCPU_hours": 0.44, "longest_run": "Our DFT code, PBE0 relaxation (44 atoms, 8 k-points, 4 steps): 24 s on 16 vCPUs (AMD EPYC)"}, {"method": "r²SCAN0", "program": "our DFT code", "values": {"volume": 7.96, "a": 8.902, "b": 8.471, "c": 4.643}, "vCPU_hours": 0.61, "longest_run": "Our DFT code, r²SCAN0 relaxation (44 atoms, 8 k-points, 7 steps): 55 s on 16 vCPUs (Intel Xeon)"}, {"method": "r²SCANh", "program": "our DFT code", "values": {"volume": 8.05, "a": 8.935, "b": 8.507, "c": 4.659}, "vCPU_hours": 0.62, "longest_run": "Our DFT code, r²SCANh relaxation (44 atoms, 8 k-points, 5 steps): 43 s on 16 vCPUs (AMD EPYC)"}]}, "without_a_value": [{"methods": ["OFR2 in VASP"], "why": "Our set-up doesn't run it."}, {"methods": ["AFQMC on the volume, on r²SCAN in our DFT code"], "why": "Our set-up doesn't run it: Its cell has over 168 electrons to be walked, which is too many for the memory that a run is given here."}]}